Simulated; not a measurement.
{"step": "Mo(N(CH3)2)2* → Mo(N(CH3)2)* + N(CH3)2*", "face": "Mo(110)", "about": "Part of a network of reactions for the thermal atomic layer deposition of Mo on itself. The slab was cut from the crystal at rev-vdW-DF2's lattice (a = 3.149 Å), and is 6.7 Å thick, with its lowest 50% of atoms held. In rev-vdW-DF2's tests of this slab with Cl, CO and an adatom, a finer k-mesh than the energies' moved an energy of adsorption by up to 0.03 eV (1.5%), a wider cell (where the site was the same) by 0.02 eV (0.8%), and more held layers by 0.02 eV (0.9%), where the percentages are of those energies' mean size. ", "method": "Plane-wave PAW DFT in our DFT code. rev-vdW-DF2 made the structures and vibrations, from starts that learned potentials proposed, and r²SCAN+rVV10, optB88-vdW and RPBE are single points on those structures. optB88-vdW is close kin to rev-vdW-DF2, so their agreement shows little, and RPBE has no dispersion, so it binds large fragments too weakly. A star marks what is adsorbed. Each fragment is alone in its cell on a clean face, where a film that grows is crowded and rough. Energies are electronic, with no zero-point energy unless they say so. The slab is Mo64, with its lowest 32 atoms held, in a cell of 1.12 nm² by 25 Å, with a dipole correction. Its k-mesh is 2×2 shifted for structures and 3×3 for energies, which are extrapolated from a Gaussian smearing of 0.2 eV. Each energy had a search for lower electronic states. rev-vdW-DF2's also tested for a magnet, and the other methods have spin only where it found one. Wavenumbers are with the slab held still, so by the reduced mass the stretch of a bond to one of its atoms is too low, by up to about half where that atom is much the lighter. Reactants and products are each at their lowest found, and apart, from runs that aren't among those timed here. Atoms count as bonded within 1.22 times the sum of their covalent radii plus 0.1 Å, and hollows of different stacking aren't told apart.", "search": "The learned potential PET-MAD began 18 scans and 40 guesses with the bonds half made, and refined the lowest, which it also tried at 24 other places. DFT tried 2 of the lowest paths, and a lower one may exist. Moves between sites and conformers are taken to be faster than the step. One calculator jumped between all these structures, which is the likely cause of any warning on its trajectory's energy.", "known_errors": ["Against 15 barriers of small molecules on Ru, Rh, Ir and NiAl, derived from measurements (three are those of functionals that match molecular beams, one of them RPBE), the mean absolute error was 0.41 eV (46% of the mean size) in rev-vdW-DF2, 0.50 (55%) in r²SCAN+rVV10, 0.35 (39%) in optB88-vdW and 0.16 (18%) in RPBE. On average rev-vdW-DF2 put the 7 from the gas 0.56 eV (77%) too low, the 5 splittings on the surface 0.29 eV (31%) too low and the 3 recombinations 0.28 eV (22%) too high. In rev-vdW-DF2, 29 differences between them of over 0.2 eV (0.87 on average) were 58% off, and 86% had the right sign. So rev-vdW-DF2 missed our pass mark (0.2 eV and 25%, with differences under 50% off and 85% right in sign). RPBE met it. Trends between faces are barely tested. No measured case had a halogen, a precursor or a large ligand, or was on Mo or a silicide.", "In all 26 whole reactions that were checked against tabulated enthalpies (of metal halides, carbonyls and RuO₄), all four methods put the way from the gaseous precursor to the film too far uphill, by a mean 1.6 to 1.9 eV a molecule (47% to 57% of the mean size). Their spread doesn't show this error, and how it's shared among the steps is unknown.", "A random 162 steps were searched again on PET-MAD alone, about three times as hard and from another seed. In rev-vdW-DF2 its top was over 0.1 eV lower (about 14% of a typical barrier) in 24, and that much higher in 11. Only 10 of the lower ones were converged saddles that lead to the products, and those were at most 0.5 eV lower.", "As a test of the program alone, VASP made r²SCAN+rVV10 single points on the same structures for 1099 steps of smaller fragments without spin. Its barriers differed from our DFT code's by a mean 0.004 eV (0.6% of their mean size), and by at most 0.03."], "outcome": "The top is a saddle that was converged on DFT's forces, with a negative curvature along its mode. DFT relaxations from its two sides gave the structures before and after it. Those could stop at 0.05 eV/Å, so either may be a shelf and no true minimum.", "top_above_the_reactants_eV": {"rev-vdW-DF2": 0.98, "r²SCAN+rVV10": 1.0, "optB88-vdW": 0.99, "RPBE": 1.04, "range": "0.06 eV, 6% of their mean size (0.02 eV without RPBE)"}, "reaction_energy_eV": {"rev-vdW-DF2": 0.57, "r²SCAN+rVV10": 0.59, "optB88-vdW": 0.59, "RPBE": 0.6, "range": "0.03 eV, 5% of their mean size (0.02 eV without RPBE)", "signs": "agree"}, "rates": {"about": "By transition-state theory, at kT/h over the highest in free energy of the top and the two sides, with no tunnelling, diffusion or count of equivalent paths. Where two fragments meet, a constant is per site, and is to be multiplied by both coverages. The adsorbate's atoms vibrate harmonically on a rigid slab, with imaginary modes and those under 50 cm⁻¹ raised to that, which understates the entropy of what is loosely bound.", "°C": [200, 300, 400], "forward": {"rev-vdW-DF2_zero_point_change_to_the_top_eV": -0.05, "rev-vdW-DF2_prefactor_over_the_top_at_300_°C_per_s": "1.0e+13", "log10_rate_constant_per_s": {"rev-vdW-DF2": [3.0, 4.8, 6.0], "r²SCAN+rVV10": [2.8, 4.7, 5.9], "optB88-vdW": [2.9, 4.7, 6.0], "RPBE": [2.4, 4.3, 5.6], "range": [0.6, 0.5, 0.4], "range_without_RPBE": [0.2, 0.1, 0.1]}}, "backward": {"rev-vdW-DF2_zero_point_change_to_the_top_eV": -0.02, "rev-vdW-DF2_prefactor_over_the_top_at_300_°C_per_s": "5.3e+12", "log10_rate_constant_per_s": {"rev-vdW-DF2": [8.5, 9.3, 9.8], "r²SCAN+rVV10": [8.5, 9.3, 9.8], "optB88-vdW": [8.6, 9.3, 9.9], "RPBE": [8.2, 9.0, 9.6], "range": [0.4, 0.3, 0.3], "range_without_RPBE": [0.1, 0.0, 0.1]}}}, "in_rev-vdW-DF2": {"apart": {"Mo(N(CH3)2)2*": "Mo to 4 Mo; N to 1 Mo (×2)", "Mo(N(CH3)2)*": "Mo to 4 Mo; N to 1 Mo", "N(CH3)2*": "N to 2 Mo"}, "along_the_path": {"before": {"eV_against_the_top_on_the_structures_mesh": -0.96, "parting_Mo1–N15_Å": 2.14, "bonded": "Mo to 4 Mo; N to 1 Mo (×2)"}, "top": {"eV_against_the_top_on_the_structures_mesh": 0.0, "parting_Mo1–N15_Å": 2.9, "bonded": "Mo to 4 Mo; N to 1 Mo; N to 2 Mo"}, "after": {"eV_against_the_top_on_the_structures_mesh": -0.32, "parting_Mo1–N15_Å": 3.83, "bonded": "Mo to 4 Mo; N to 1 Mo; N to 2 Mo"}}, "at_the_top": {"bonds_to_the_slab_Å": {"Mo1–Mo(s)": [2.41, 2.5, 2.83, 2.91], "N6–Mo(s)": [2.19], "N15–Mo(s)": [2.19, 2.5]}, "own_bonds_Å": {"Mo1–N6": 2.13, "C2–N6": 1.48, "N6–C7": 1.48, "C11–N15": 1.48, "N15–C16": 1.47}, "bader_charge_e": -0.78, "bader_charges_e": {"Mo1": 0.31, "C2": 0.28, "N6": -1.08, "C7": 0.29, "C11": 0.3, "N15": -1.1, "C16": 0.3}, "work_function_eV": {"clean": 4.84, "with_it": 3.64}, "d_band_centre_of_the_bonded_atoms_when_clean_eV": -0.21, "largest_move_of_a_slab_atom_Å": 0.21, "wavenumbers_cm-1": "170i 61 73 78 103 127 146 156 170 214 223 228 249 257 265 268 275 320 422 480 489 883 885 990 991 1051 1052 1085 1090 1091 1103 1160 1174 1344 1362 1374 1384 1386 1401 1405 1414 1416 1421 1426 1430 2785 2831 2843 2853 2860 2894 2906 2909 2918 2929 2966 2981", "structure_Å": "Mo1 0.00 0.00 1.91; C2 1.49 -2.27 3.18; H3 1.20 -2.00 4.21; H4 2.39 -2.91 3.23; H5 0.68 -2.85 2.71; N6 1.79 -1.06 2.38; C7 2.78 -0.26 3.13; H8 2.96 0.70 2.63; H9 3.74 -0.81 3.20; H10 2.42 -0.06 4.16; C11 -2.67 2.33 2.89; H12 -2.28 3.23 2.38; H13 -3.69 2.55 3.25; H14 -2.01 2.16 3.78; N15 -2.65 1.15 2.00; C16 -3.06 0.00 2.82; H17 -4.07 0.15 3.26; H18 -3.07 -0.95 2.24; H19 -2.36 -0.17 3.67; Mo(s) -0.76 -1.31 0.03; Mo(s) -1.68 1.31 0.05; Mo(s) 2.01 -1.25 0.21; Mo(s) 1.04 1.33 0.07; Mo(s) -4.29 1.35 0.13"}}, "run_times": ["a search for a fragment's poses with the learned potential PET-MAD (83 atoms): 310 s on 16 vCPUs (AMD EPYC).", "a search for a step's saddles with the learned potential PET-MAD (83 atoms): 343 s on 16 vCPUs (AMD EPYC).", "rev-vdW-DF2 search for a saddle and its ends in our DFT code, with the learned potential PET-MAD choosing the steps (83 atoms): 537 s on 16 vCPUs (AMD EPYC).", "rev-vdW-DF2 relaxation of a slab in our DFT code (64 atoms): 29 s on 16 vCPUs (AMD EPYC).", "rev-vdW-DF2 single point on a slab in our DFT code, with a search for lower electronic states, 3 runs (64 to 83 atoms): 20 to 281 s each on 16 vCPUs (AMD EPYC).", "r²SCAN+rVV10 single point on a slab in our DFT code, with a search for lower electronic states, 2 runs (64 to 83 atoms): 166 to 194 s each on 16 vCPUs (AMD EPYC).", "optB88-vdW single point on a slab in our DFT code, with a search for lower electronic states, 2 runs (64 to 83 atoms): 41 to 46 s each on 16 vCPUs (AMD EPYC).", "RPBE single point on a slab in our DFT code, with a search for lower electronic states, 2 runs (64 to 83 atoms): 45 to 51 s each on 16 vCPUs (AMD EPYC).", "rev-vdW-DF2 force constants of an adsorbate by finite differences in our DFT code, 4 runs (83 atoms): 286 to 500 s each on 16 vCPUs (AMD EPYC)."]}